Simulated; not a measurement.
{"formula": "Sc2AgIn", "space_group": "Fm-3m", "property": "Bader charges", "method": {"name": "r²SCAN, with Bader's analysis of the density", "program": "our DFT code", "known_error": "In our tests on over 100 crystals, our DFT code's and VASP's mean charges of an element differed by 0.01 e in the median, and by about 0.3 e at most, in perchlorates, where our DFT code's match a calculation with all the electrons."}, "notes": ["A Bader charge is not an oxidation state: in a salt it's usually smaller, and in an alloy it also counts how the atoms share the space.", "Our own script averages the atoms' charges, and gives any maximum of the density on a bond between two like atoms of a non-metal or metalloid to those atoms.", "Electrons between the atoms, as in an electride, count as an atom's unless the density has a maximum there."], "values": {"mean_charges_e": {"Sc": 1.48, "Ag": -1.37, "In": -1.59}, "mean_basin_volumes_Å3": {"Sc": 12.7, "Ag": 27.7, "In": 32.0}}, "structure": {"cell": {"a": 6.983}, "sites": [["Sc", "8c", 0.25, 0.25, 0.25], ["Ag", "4a", 0, 0, 0], ["In", "4b", 0.5, 0.5, 0.5]], "relaxed_in": "r²SCAN", "starting_structure": "a calculated one from the Materials Project"}, "ground_state": {"method": "r²SCAN", "program": "our DFT code", "energy_above_hull_meV_per_atom": 1, "magnetic_order": "none"}, "run_times": {"this_property": ["Our DFT code, r²SCAN single point with Bader charges (4 atoms, 14×14×14 k-mesh): 5 s on 4 vCPUs (AMD EPYC)."]}}